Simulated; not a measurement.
{"formula": "AgSbS2", "space_group": "C2/c", "property": "point defect", "of": {"defect": "interstitial H"}, "method": {"name": "r²SCAN supercell at one k-point, searched from several starting structures in PBEsol, corrected for its size, and set against HSE06's band edges", "program": "VASP 6.6.1, with our DFT code for the band edges and the permittivity, and pydefect 0.10.1 for the correction", "known_error": "Hydrogen's levels were 0.07 eV from measured ones on average in eight semiconductors; formation energies were 0.5 eV off for Schottky and Frenkel pairs, nearly all in halides, and a like calculation of neutral oxygen vacancies was 0.8 eV off."}, "notes": ["Charges from +1 to −1 were calculated, in a supercell of 80 atoms whose images lie 12.8 Å apart. There, at one mean-value k-point, away from Γ, VASP relaxed 13 defect structures with PBEsol, and then, with r²SCAN, the best at each charge that the defect held. A relaxation stops, often at its first step in the second functional, once it is predicted to gain under 4 meV more in the first or 8 meV in the second, and that gain is counted. One that runs out of steps may have up to 50 meV left. The size correction (after Kumagai and Oba) uses a static permittivity of 11 to 21 by axis.", "H₂ is taken as no richer than at 1000 K and 1 bar, and all else is at 0 K. Steam and hydrogen's other gaseous compounds are counted only as solids at 0 K, so in a crystal that hydrogen reduces easily the true formation energy is higher.", "Only its likeliest places were calculated, so a lower one may have been missed. Only the nearest neighbours are listed, so longer bonds may be left out.", "The remaining notes are on the crystal's structure and ground state.", "r²SCAN puts Cu's and Ag's filled d levels too high, so such a compound's gap is typically 0.6 to 1.1 eV too narrow, and can close."], "caution": "The crystal's structure or ground state is in some doubt; see the notes after the results.", "values": {"host_band_gap_eV": 2.12, "stable_charges": [1, -1], "transition_levels": [{"charges": "+1/-1", "above_valence_band_eV": 1.4, "below_conduction_band_eV": 0.72}], "formation_energy_with_fermi_level_at_valence_band_top_eV": {"+1": 0.15, "-1": 2.95}, "formation_energy_with_fermi_level_in_mid_gap_eV": 1.21, "growth_for_these_energies": {"favours_the_defect": "most", "chemical_potentials_from_elements_at_0_K_eV": {"H": -0.71}, "in_equilibrium_with": ["H₂ gas at 1000 K and 1 bar"]}}, "structure": {"cell": {"a": 12.796, "b": 4.627, "c": 13.274, "beta": 98.65}, "sites": [["Ag", "4a", 0, 0, 0], ["Ag", "4e", 0, 0.4918, 0.25], ["Sb", "8f", 0.2451, 0.0244, 0.8722], ["S", "8f", 0.1087, 0.3075, 0.4142], ["S", "8f", 0.1439, 0.1522, 0.699]], "relaxed_in": "r²SCAN", "starting_structure": "a measured one from the Crystallography Open Database"}, "ground_state": {"method": "r²SCAN", "program": "our DFT code", "energy_above_hull_meV_per_atom": 0, "magnetic_order": "none"}, "notes_on_the_results": {"notes": ["Aligned by the mean electrostatic potential, HSE06's valence-band top lies 0.39 eV below r²SCAN's, and its conduction-band bottom 0.14 eV above r²SCAN's, whose gap is 1.59 eV with the supercell's settings. These values leave out spin–orbit coupling, which narrows the ground state's gap by 0.03 eV. Unless it is said below, a deep level stays put while those edges move, so its depth changes by that edge's shift.", "The level (+1/−1) takes more than one electron at once (negative U), and there the charge 0 lies 0.26 eV higher with its electron self-trapped (and its self-interaction taken out).", "At a charge of +1, it has 1 S at 1.37 Å. At a charge of −1, it has 1 Sb at 1.72 Å, and one S atom has moved 1.0 Å away from it.", "The following capture's numbers are only for information, and aren't settled, since one of its two states is never stable. At a charge of 0 the defect can capture a hole from the valence-band top, which frees 1.66 eV. The atoms then move, by 9.2 amu^½ Å in mass-weighted distance, and give 0.56 eV to phonons, so the emission peaks at 1.10 eV. Of that relaxation, 0.06 eV is the correction for the cell's size, mostly for the ions' polarisation beyond it. The motion and its forces are only those within the cell. By the forces that set off that motion, the phonons' mean energy is 15 meV, and so the Huang–Rhys factor is 38. That makes the band 0.22 eV wide at half its height in the cold, and 0.41 eV at 300 K. The two states' parabolas cross 0.53 eV up, which is the classical barrier to capture without light. Any error in HSE06's gap passes into these energies. This capture is at the level (+1/0), 1.66 eV above the valence-band top and 0.46 eV below the conduction-band bottom. That isn't among the levels above, since the state at a charge of 0 misses being stable by 0.26 eV where it comes nearest. In that state the electron traps itself. 34% of its orbital is on one Sb, with 13% on one Ag and 17% in all on two S nearby. The Sb's 3 bonds to S, of 2.47 to 2.65 Å, lengthen by between 0.02 and 0.52 Å. The Sb moves 0.51 Å relative to those neighbours. A bond breaks between one S and one Sb, which part from 2.65 to 3.17 Å.", "With the Fermi level at the valence-band top, the formation energy is 1.81 eV at a charge of 0. By these runs that charge is never stable.", "The remaining notes are on the crystal's structure and ground state.", "Learned potentials relaxed some other structures of this formula and put them higher, and DFT didn't calculate them, so one may still be lower."]}, "run_times": {"this_property": ["Our DFT code, r²SCAN single point (16 atoms, 30 k-points): 12 s on 4 vCPUs (AMD EPYC).", "Our DFT code, HSE06 single point with band energies (16 atoms, 30 k-points, bands at 4 k-points): 2.3 min on 16 vCPUs (AMD EPYC).", "Our DFT code, r²SCAN single point with band energies (16 atoms, 60 k-points, bands at 4 k-points): 20 s on 4 vCPUs (AMD EPYC).", "Our DFT code, r²SCAN DFPT Γ-point phonons, permittivity and Born charges with their ground state (16 atoms, 40 k-points, further k-points of its own for the field's response): 3.3 min on 16 vCPUs (AMD EPYC).", "pydefect, finite-size charge corrections, 21 runs: 2 to 4 s each on 4 vCPUs, summing to 48 s.", "Its runs, timed or not, include those on the perfect crystal, and any on an element, but not those behind its hull of competing phases."]}}